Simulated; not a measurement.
{"formula": "Cs2RbNdF6", "space_group": "P2_1/c", "property": "relaxed structure and formation energy", "method": {"name": "r²SCAN", "program": "our DFT code", "known_error": "On compounds of trivalent lanthanides with 4f in the core in our tests, it missed measured volumes by 1.5% and five formation enthalpies by 0.1 eV per atom on average. Its competing phases and elements may have used any of our builds. Put on one zero, their energies agreed within 0.13 meV per atom in nine of ten, but about one magnetic run in fifty ended in another state."}, "notes": ["A learned potential took the relaxation's first steps, and DFT finished it. No distortion of lower symmetry was looked for, except any that an order of spins or orbitals brings, so the crystal may be unstable against one.", "The hull is built from a list of measured and predicted phases of these elements, in the same method. Most of those were relaxed by a learned potential and then loosely by DFT, which in a few left the potential's cell as it was.", "A label such as F1 counts that element's sites, in the structure's order.", "The formation energy is relative to bcc Cs, bcc Rb, double hcp Nd and F₂ molecules.", "Nd is calculated as trivalent, with its 4f electrons held in the core, so their moment and levels are left out. Its PAW file is pslibrary's, regenerated with an added f projector that was set by agreement with VASP.", "Holding 4f in the core leaves false steps in formation energy from one lanthanide to the next. The energy above the hull mostly cancels these steps. A frozen 4f shell overstates the lanthanides' contraction. In our r²SCAN tests against measured cells, insulators' volumes were typically 2% too large with Pr or Nd and 1 to 2% too small with Dy to Tm, against 0.5% too large with Y, La or Lu.", "The gap in r²SCAN is usually too narrow, but the 4f levels that are left out, above all Pr's and Tb's, can really lie inside a wide gap, and make the real one narrower still."], "values": {"formation_energy_eV_per_atom": -3.505, "energy_above_hull_meV_per_atom": 24, "band_gap_eV": 7.08, "gap_is_direct": true, "least_direct_gap_eV": 7.08, "density_g_per_cm3": 4.31, "volume_Å3_per_atom": 23.51, "magnetic_order_without_4f_moments": "none", "dimensions_of_bonding": 3, "is_polar": false, "nearest_neighbours_Å": {"Nd–F": 2.28, "Rb–F": 2.75, "Cs–F": 2.98}, "neighbours": {"Cs": "8 F at 2.98 to 3.54 Å [2 more F at 4.00 to 4.09 Å]", "Rb": "6 F (2 at 2.75, 2 at 2.76 and 2 at 2.78 Å) [RbF₆ octahedron, angles 86 to 94°]", "Nd": "6 F (4 at 2.28 and 2 at 2.29 Å) [NdF₆ octahedron]", "F1": "1 Nd at 2.28 Å, 1 Rb at 2.75 Å and 3 Cs (1 at 3.02, 1 at 3.30 and 1 at 3.45 Å)", "F2": "1 Nd at 2.29 Å, 1 Rb at 2.78 Å and 3 Cs (1 at 3.00, 1 at 3.24 and 1 at 3.54 Å)", "F3": "1 Nd at 2.28 Å, 1 Rb at 2.76 Å and 2 Cs at 2.98 and 3.07 Å"}, "lowest_mixture_of_other_formulas": [{"formula": "RbNdF4", "space_group": "Pnma", "share_of_atoms": 0.6, "formation_energy_eV_per_atom": -3.977, "structure_is_from": "the Materials Project"}, {"formula": "CsF", "space_group": "Fm-3m", "share_of_atoms": 0.4, "formation_energy_eV_per_atom": -2.856, "structure_is_from": "the Materials Project"}], "energy_above_that_mixture_meV_per_atom": 24}, "structure": {"cell": {"a": 6.884, "b": 7.009, "c": 11.911, "beta": 125.12}, "sites": [["Cs", "4e", 0.2374, 0.0388, 0.7488], ["Rb", "2a", 0, 0, 0], ["Nd", "2d", 0.5, 0, 0.5], ["F", "4e", 0.1958, 0.189, 0.4598], ["F", "4e", 0.2625, 0.7389, 0.4479], ["F", "4e", 0.3612, 0.0353, 0.2748]], "relaxed_in": "r²SCAN", "before_relaxation": {"source": "a calculated one from the Alexandria database", "space_group": "P2_1/c", "cell": {"a": 6.961, "b": 7.081, "c": 12.064, "beta": 125.12}, "sites": [["Cs", "4e", 0.2392, 0.0377, 0.7491], ["Rb", "2a", 0, 0, 0], ["Nd", "2d", 0.5, 0, 0.5], ["F", "4e", 0.1962, 0.1857, 0.4603], ["F", "4e", 0.2668, 0.7381, 0.4481], ["F", "4e", 0.3625, 0.0357, 0.2765]]}}, "notes_on_the_results": {"notes": ["Another structure of this formula, one built by analogy with a form of Cs₂RbYF₆, in space group Fm-3m, lies 26 meV per atom above the crystal.", "No moments survive from a start with parallel spins.", "The band gap is direct, at Γ."]}, "run_times": {"relaxation_and_ground_state": ["The learned potential PET-OMat, first guess at the structure, which DFT may not use (20 atoms): 9 s on 4 vCPUs (AMD EPYC).", "Our DFT code, r²SCAN single point (20 atoms, 24 k-points, spin-polarised): 36 s on 4 vCPUs (Intel Xeon).", "Our DFT code, r²SCAN single point (20 atoms, 90 k-points): 15 s on 16 vCPUs (Intel Xeon).", "Our DFT code, r²SCAN relaxation (20 atoms, 24 k-points, 5 steps): 11 s on 16 vCPUs (Intel Xeon).", "Our DFT code, r²SCAN single point with band energies, 2 runs (20 atoms, 24 k-points): 13 s (bands at 30 k-points) and 17 s (bands at 69 k-points) on 16 vCPUs (Intel Xeon).", "Together these used 18 vCPU-minutes."]}}